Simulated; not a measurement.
{"material": "amorphous Nb₅₈Si₁₉Ti₁₆Ge₇ oxide", "family": "optical oxide films and glasses", "design": {"base": "Nb", "second": "Ge", "second_percent": 7, "third": "Ti", "third_percent": 16, "fourth": "Si", "fourth_percent": 19}, "nominal_atomic_percent": {"Ge": 2.13, "Nb": 17.63, "O": 69.6, "Si": 5.78, "Ti": 4.86}, "method": "One cell of this glass, which learned potentials quenched from the melt and DFT then relaxed. One cell's values scatter about the glass's. Springs kept the hot anions from pairing. So fast a quench leaves more disorder than a real glass has, and the composition may really crystallise or unmix. VASP then calculated the cells in r²SCAN+rVV10 at one k-point, without spin. A cell counts as relaxed if no force is over 0.15 eV/Å. A learned potential proposes how the ions follow a strain or a field, and directions in which it slides are pinned. That can leave one cell's modulus a fifth too high. The moduli are Voigt's averages, an upper bound. Neighbours are counted within 1.32 times the cation's usual distance to its three nearest anions, and their means are over the cations. The mean bond length averages each kind of bond's median. The formation energy is from the elements' crystals and molecules, whose runs had their own cutoff and k-meshes, with no correction. The electrons' responses are plain r²SCAN's. The spectrum is of independent electrons on a finer mesh, with the empty bands raised by HSE06's shift. Tauc's line is fitted where α is 30,000 to 200,000 per cm, and no gap is given where it ends well below the cells' lowest transitions. The index is at 633 nm, from ε∞ in a finite field, with that spectrum's dispersion.", "check_against_measurements": {"summary": "Against measurements on dense films and bulk glasses of oxides and oxynitrides, this method's mean error, and its root-mean-square error in a change, were: density 1% low and 5% (45 cases); Young's modulus 18% low and 21% (29 cases); index 1% high and 3% (34 cases); dielectric constant κ 3% low and 37% (76 cases); Tauc gap 13% low and 23% (31 cases, and 1 with no value). Over amorphous materials of all sorts, they were 1% high and 2% for 50 bond lengths, and 1% high and 13% for 53 coordination numbers. No formation energy or thermal conductivity was compared.", "properties": {"density": {"bar": "met", "least_change_taken_as_resolved": "12%"}, "Young's modulus": {"bar": "missed, with an error in a change of 21% (23% among films), against a bar of 11% and 64% for predicting no change", "least_change_taken_as_resolved": "26%"}, "refractive index": {"bar": "missed, with an error in a change of 4.1% among films, against a bar of 3.5% and 19% for predicting no change", "least_change_taken_as_resolved": "7%"}, "dielectric constant κ": {"bar": "missed, with an error in a change of 37% (45% among films), against a bar of 15% and 90% for predicting no change", "least_change_taken_as_resolved": "57%"}, "Tauc gap": {"bar": "missed, with an error in a change of 23%, against a bar of 9% and 39% for predicting no change", "least_change_taken_as_resolved": "26%"}, "mean bond length": {"bar": "missed, with an error in a change of 2.7% among films, against a bar of 2% and 22% for predicting no change", "least_change_taken_as_resolved": "4%"}, "mean coordination number": {"bar": "missed, with an error in a change of 13% (15% among films), against a bar of 10% and 69% for predicting no change", "least_change_taken_as_resolved": "17%"}}}, "atoms_in_the_cell": {"Ge": 3, "Nb": 18, "O": 71, "Si": 5, "Ti": 5}, "density_g_per_cm3": 4.058, "youngs_modulus_gpa": 86.687, "mean_coordination": 5.29, "mean_bond_length_angstrom": 1.901, "formation_energy_ev_per_atom": -2.818, "bulk_modulus_gpa": 65.036, "shear_modulus_gpa": 33.919, "failures": [], "structure_from_the_learned_potential": {"cubic_cell_side_angstrom": 11.268, "positions_angstrom": {"Ge": [[4.631, 3.362, 7.418], [5.785, 6.421, 10.506], [0.182, 4.571, 2.125]], "Nb": [[3.412, 6.827, 7.118], [1.439, 4.439, 6.528], [9.999, 1.822, 0.487], [9.617, 11.256, 3.683], [2.862, 5.808, 0.558], [6.618, 8.963, 4.714], [1.185, 8.404, 8.369], [9.623, 3.468, 4.927], [9.24, 9.765, 7.358], [2.911, 9.069, 4.899], [6.678, 5.27, 5.317], [4.402, 0.455, 6.371], [5.688, 10.401, 9.74], [6.933, 7.703, 8.091], [2.373, 2.88, 9.652], [7.356, 1.661, 6.281], [6.82, 10.522, 1.892], [3.467, 9.511, 1.188]], "O": [[6.324, 8.919, 2.808], [6.624, 3.2, 5.002], [5.224, 7.348, 7.279], [0.572, 0.45, 7.506], [10.583, 1.799, 9.921], [4.657, 10.899, 8.0], [1.353, 3.563, 8.28], [10.803, 3.801, 3.543], [6.896, 5.968, 9.193], [6.512, 5.803, 0.701], [6.041, 0.991, 10.065], [6.625, 1.063, 2.46], [8.663, 10.485, 2.062], [10.922, 3.469, 0.853], [4.981, 9.645, 5.36], [7.01, 9.635, 8.525], [8.901, 7.832, 8.579], [7.794, 10.391, 4.337], [3.583, 2.209, 6.527], [10.911, 3.849, 6.214], [2.685, 7.126, 8.815], [5.955, 4.482, 7.115], [5.893, 8.048, 9.869], [2.149, 4.109, 4.834], [1.065, 9.776, 9.542], [6.565, 3.875, 2.598], [10.628, 6.113, 1.992], [5.769, 3.243, 0.219], [7.604, 6.085, 6.837], [1.131, 6.512, 0.18], [3.538, 7.542, 0.914], [0.104, 0.93, 4.583], [9.404, 5.186, 8.702], [9.981, 10.462, 5.6], [4.148, 3.05, 9.09], [10.919, 8.588, 0.868], [5.826, 0.878, 5.106], [9.857, 1.41, 2.344], [2.783, 11.075, 5.641], [8.419, 3.216, 6.829], [1.121, 9.38, 4.866], [4.815, 5.034, 4.612], [9.71, 6.654, 10.881], [6.593, 7.012, 4.589], [7.281, 3.281, 9.359], [11.01, 10.277, 2.838], [9.776, 10.607, 8.874], [1.74, 10.195, 1.105], [3.437, 4.834, 7.158], [3.238, 9.009, 3.087], [1.913, 4.954, 2.275], [10.821, 11.25, 0.301], [8.497, 4.898, 4.62], [1.881, 1.144, 9.94], [0.085, 6.978, 8.979], [7.712, 8.67, 6.4], [8.133, 0.197, 6.998], [2.572, 8.742, 7.024], [4.688, 10.716, 1.732], [4.223, 5.65, 10.447], [4.115, 9.866, 10.583], [8.145, 1.982, 0.149], [2.27, 4.011, 11.093], [6.776, 10.148, 0.074], [4.136, 2.664, 3.363], [8.82, 1.714, 4.717], [3.31, 7.238, 5.208], [5.879, 1.904, 7.422], [4.29, 4.906, 1.778], [10.995, 8.943, 7.225], [1.333, 6.215, 6.666]], "Si": [[9.821, 6.641, 9.261], [10.9, 7.002, 0.655], [5.817, 4.451, 1.311], [6.778, 2.348, 10.576], [0.12, 10.075, 1.278]], "Ti": [[0.207, 0.297, 9.265], [3.511, 4.34, 3.598], [0.602, 11.02, 5.746], [5.922, 2.35, 3.516], [7.81, 4.509, 8.154]]}}, "structure_relaxed_by_dft": {"cubic_cell_side_angstrom": 11.17, "positions_angstrom": {"Ge": [[4.597, 3.311, 7.347], [5.744, 6.371, 10.402], [0.209, 4.651, 2.098]], "Nb": [[3.399, 6.767, 6.996], [1.448, 4.381, 6.476], [9.87, 1.922, 0.51], [9.371, 11.15, 3.629], [2.866, 5.809, 0.567], [6.463, 8.74, 4.643], [1.19, 8.362, 8.29], [9.792, 3.126, 4.817], [9.138, 9.66, 7.323], [2.77, 9.012, 4.833], [6.758, 5.092, 5.229], [4.336, 0.427, 6.286], [5.646, 10.254, 9.613], [6.898, 7.589, 7.954], [2.359, 2.858, 9.63], [7.275, 1.621, 6.262], [6.767, 10.315, 1.898], [3.439, 9.462, 1.165]], "O": [[6.169, 8.701, 2.726], [6.43, 3.082, 5.026], [5.249, 7.257, 7.053], [0.508, 0.428, 7.439], [10.398, 1.839, 9.793], [4.664, 10.669, 7.872], [1.376, 3.517, 8.241], [10.897, 3.799, 3.516], [6.86, 5.915, 9.086], [6.526, 5.754, 0.676], [5.954, 0.933, 10.0], [6.638, 0.98, 2.411], [8.674, 10.291, 2.026], [10.803, 3.565, 0.822], [4.839, 9.504, 5.25], [7.074, 9.494, 8.434], [8.878, 7.716, 8.426], [7.588, 10.195, 4.199], [3.494, 2.19, 6.459], [10.821, 3.79, 6.21], [2.756, 7.108, 8.71], [5.966, 4.402, 7.065], [5.791, 7.981, 9.693], [2.14, 4.053, 4.781], [1.007, 9.681, 9.506], [6.555, 3.852, 2.627], [10.524, 6.177, 2.04], [5.676, 3.195, 0.279], [7.683, 5.935, 6.73], [1.145, 6.592, 0.23], [3.644, 7.52, 0.857], [11.026, 1.335, 4.802], [9.351, 5.097, 8.768], [9.849, 10.385, 5.451], [4.121, 3.006, 9.035], [10.866, 8.661, 1.049], [5.73, 0.778, 5.038], [9.675, 1.522, 2.352], [2.665, 11.051, 5.522], [8.392, 3.059, 6.823], [0.992, 9.366, 4.875], [4.797, 4.961, 4.6], [9.661, 6.793, 10.814], [6.628, 6.82, 4.462], [7.145, 3.223, 9.271], [11.044, 10.53, 2.9], [9.651, 10.476, 8.864], [1.775, 10.292, 1.069], [3.439, 4.787, 7.083], [3.047, 8.942, 3.004], [1.933, 5.038, 2.278], [10.73, 0.109, 0.312], [8.492, 4.486, 4.56], [1.813, 1.123, 9.888], [0.162, 6.87, 8.877], [7.638, 8.551, 6.275], [8.065, 0.14, 6.938], [2.564, 8.697, 6.926], [4.683, 10.627, 1.745], [4.208, 5.56, 10.341], [4.065, 9.817, 10.452], [8.032, 1.977, 0.161], [2.229, 4.033, 11.044], [6.738, 9.981, 0.083], [4.119, 2.611, 3.272], [8.499, 1.579, 4.605], [3.206, 7.172, 5.092], [5.737, 1.776, 7.363], [4.296, 4.932, 1.792], [10.906, 8.891, 7.152], [1.336, 6.162, 6.603]], "Si": [[9.797, 6.588, 9.208], [10.828, 7.098, 0.726], [5.806, 4.434, 1.334], [6.656, 2.309, 10.501], [0.176, 10.17, 1.347]], "Ti": [[0.129, 0.331, 9.273], [3.519, 4.31, 3.579], [0.536, 11.091, 5.696], [5.887, 2.267, 3.456], [7.807, 4.414, 8.09]]}}, "run_times": ["melt and quench on the learned potential PET-MAD-S 1.6 (with VASP's single points, to correct its pressure), 6 runs (102 atoms): 9,951 to 10,671 s each on 4 vCPUs (AMD EPYC).", "r²SCAN+rVV10 relaxation in VASP, 6 runs (102 atoms): 835 to 2,913 s each on 16 vCPUs (AMD EPYC).", "r²SCAN response to a field in VASP, 4 runs (102 atoms): 3,855 to 4,767 s each on 16 vCPUs (AMD EPYC, Intel Xeon).", "r²SCAN+rVV10 force constants in VASP, 4 runs (102 atoms): 1,098 to 3,344 s each on 16 vCPUs (AMD EPYC, Intel Xeon).", "r²SCAN+rVV10 elastic constants in VASP, 5 runs (102 atoms): 2,177 to 3,557 s each on 16 vCPUs (AMD EPYC).", "HSE06 levels in VASP, 4 runs (102 atoms): 298 to 658 s each on 16 vCPUs (AMD EPYC, Intel Xeon).", "r²SCAN optical spectrum in VASP, 4 runs (102 atoms): 1,323 to 2,248 s each on 16 vCPUs (AMD EPYC).", "r²SCAN response to a field in VASP (again, by damped steps, as the Born charges had missed their sum rule), 2 runs (102 atoms): 5,689 to 7,354 s each on 16 vCPUs (AMD EPYC).", "r²SCAN+rVV10 elastic constants in VASP, with no result: 4,360 s on 16 vCPUs (AMD EPYC)."]}